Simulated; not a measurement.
{"formula": "Cd2BeO3", "space_group": "Cmc2_1", "property": "band gap", "method": {"name": "HSE06, without phonons or spin–orbit coupling, but for the values that name the coupling", "program": "dft", "known_error": "In our tests on 31 oxides and halides of Zn, Cd, Ga, In, Ge, Sn or Sb, HSE06's gap was nearly always narrower than the measured one, by 0.55 eV on average."}, "notes": ["HSE06's band edges were sought on its k-mesh, at points where the ground state's bands lie at or near their edges, and where its own levels pointed to a narrower gap. So a place that symmetry doesn't fix is usually taken from those bands, and is only rough.", "Coordinates of k are in the reciprocal axes of the conventional cell."], "values": {"band_gap_eV": 2.15, "gap_type": "indirect", "valence_top_at": "near k = (0, 0, 0.48)", "conduction_bottom_at": "Γ", "least_direct_gap_eV": 2.4, "least_direct_gap_at": "Γ", "band_gap_with_spin_orbit_eV": 2.15}, "structure": {"cell": {"a": 10.066, "b": 5.78, "c": 4.972}, "sites": [["Cd", "8b", 0.1554, 0.186, 0], ["Be", "4a", 0, 0.3484, 0.4795], ["O", "4a", 0, 0.4127, 0.1562], ["O", "8b", 0.1367, 0.1936, 0.5453]], "relaxed_in": "r²SCAN", "starting_structure": "a calculated one from the Alexandria database"}, "ground_state": {"method": "r²SCAN", "program": "dft", "energy_above_hull_meV_per_atom": 82, "band_gap_eV": 1.18, "magnetic_order": "none"}, "notes_on_the_results": {"notes": ["Spin–orbit coupling doesn't change the gap in r²SCAN on this structure, and so is taken not to change HSE06's."]}, "run_times": {"this_property": ["HSE06 single point with band energies (12 atoms, 150 k-points, bands at 6 k-points): 49 s on 16 vCPUs (AMD EPYC).", "r²SCAN+SOC single point with band energies (12 atoms, 72 k-points, with a search for the band edges over many further k-points): 24 s on 16 vCPUs (AMD EPYC).", "Together these used 19 vCPU-minutes.", "Of these, the runs added for a study of the band edges with spin–orbit coupling (methods run: r²SCAN+SOC) used 6.4 vCPU-minutes.", "A calculation may also rest on runs that weren't added for it."]}}